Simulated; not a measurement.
{"material": "amorphous Hf₇₆Ti₂₄ oxide", "family": "optical oxide films and glasses", "design": {"base": "Hf", "second": "Ti", "second_percent": 24, "third": null, "third_percent": 0, "fourth": null, "fourth_percent": 0}, "nominal_atomic_percent": {"Hf": 25.33, "O": 66.67, "Ti": 8.0}, "method": "One cell of this glass, which learned potentials quenched from the melt and DFT then relaxed. One cell's values scatter about the glass's. Springs kept the hot anions from pairing. So fast a quench leaves more disorder than a real glass has, and the composition may really crystallise or unmix. VASP then calculated the cells in r²SCAN+rVV10 at one k-point, without spin. A learned potential proposes how the ions follow a strain or a field, and directions in which it slides are pinned. That can leave one cell's modulus a fifth too high. The moduli are Voigt's averages, an upper bound. Neighbours are counted within 1.32 times the cation's usual distance to its three nearest anions, and their means are over the cations. The mean bond length averages each kind of bond's median. The formation energy is from the elements' crystals and molecules, with no correction. The electrons' responses are plain r²SCAN's. The spectrum is of independent electrons on a finer mesh, with the empty bands raised by HSE06's shift. Tauc's line is fitted where α is 30,000 to 200,000 per cm, and no gap is given where it ends well below the cells' lowest transitions. The index is at 633 nm, from ε∞ in a finite field, with that spectrum's dispersion.", "check_against_measurements": {"summary": "Against measurements on dense films and bulk glasses of oxides and oxynitrides, this method's mean error, and its root-mean-square error in a change, were: density 1% low and 5% (45 cases); Young's modulus 18% low and 21% (29 cases); index 1% high and 3% (34 cases); dielectric constant κ 3% low and 37% (76 cases); Tauc gap 13% low and 23% (31 cases, and 1 with no value). Over amorphous materials of all sorts, they were 1% high and 2% for 50 bond lengths, and 1% high and 13% for 53 coordination numbers. No formation energy or thermal conductivity was compared.", "properties": {"density": {"bar": "met", "least_change_taken_as_resolved": "12%"}, "Young's modulus": {"bar": "missed, with an error in a change of 21% (23% among films), against a bar of 11% and 64% for predicting no change", "least_change_taken_as_resolved": "26%"}, "refractive index": {"bar": "missed, with an error in a change of 4.1% among films, against a bar of 3.5% and 19% for predicting no change", "least_change_taken_as_resolved": "7%"}, "dielectric constant κ": {"bar": "missed, with an error in a change of 37% (45% among films), against a bar of 15% and 90% for predicting no change", "least_change_taken_as_resolved": "57%"}, "Tauc gap": {"bar": "missed, with an error in a change of 23%, against a bar of 9% and 39% for predicting no change", "least_change_taken_as_resolved": "26%"}, "mean bond length": {"bar": "missed, with an error in a change of 2.7% among films, against a bar of 2% and 22% for predicting no change", "least_change_taken_as_resolved": "4%"}, "mean coordination number": {"bar": "missed, with an error in a change of 13% (15% among films), against a bar of 10% and 69% for predicting no change", "least_change_taken_as_resolved": "17%"}}}, "atoms_in_the_cell": {"Hf": 25, "O": 66, "Ti": 8}, "density_g_per_cm3": 8.098, "youngs_modulus_gpa": 136.742, "mean_coordination": 6.152, "mean_bond_length_angstrom": 2.07, "formation_energy_ev_per_atom": -3.615, "bulk_modulus_gpa": 122.052, "shear_modulus_gpa": 52.061, "failures": [], "structure_from_the_learned_potential": {"cubic_cell_side_angstrom": 10.678, "positions_angstrom": {"Hf": [[9.993, 5.944, 4.525], [2.796, 9.18, 7.219], [2.372, 1.777, 9.125], [6.85, 8.42, 1.252], [4.887, 5.7, 2.792], [2.631, 1.269, 5.786], [4.753, 2.873, 0.613], [6.658, 0.574, 2.842], [2.348, 5.311, 10.25], [10.359, 1.785, 3.369], [8.591, 3.254, 5.858], [4.612, 8.498, 4.513], [10.182, 5.242, 8.439], [5.259, 10.267, 9.862], [6.268, 1.176, 6.535], [1.755, 6.838, 2.82], [10.15, 3.181, 0.52], [10.184, 0.223, 10.221], [0.969, 9.528, 4.362], [10.112, 7.071, 0.515], [5.249, 7.167, 8.539], [5.228, 4.2, 5.822], [3.089, 0.077, 2.223], [1.745, 4.381, 6.266], [2.147, 8.809, 10.255]], "O": [[5.521, 7.701, 2.482], [4.282, 7.961, 6.557], [9.34, 3.574, 7.695], [2.058, 2.925, 4.763], [1.55, 0.732, 3.587], [3.521, 6.996, 3.81], [0.76, 7.589, 4.587], [9.304, 3.98, 3.982], [8.305, 5.365, 5.883], [6.444, 3.248, 10.173], [4.173, 4.108, 3.835], [8.57, 9.671, 9.607], [4.731, 10.37, 3.251], [4.246, 1.332, 10.058], [8.773, 1.841, 9.926], [0.189, 5.174, 10.571], [6.058, 0.111, 8.124], [0.627, 2.442, 9.802], [2.752, 5.189, 1.905], [1.082, 10.419, 6.186], [4.522, 2.03, 5.835], [6.858, 5.17, 2.471], [10.4, 6.532, 2.455], [0.675, 3.25, 2.251], [3.139, 0.443, 7.636], [3.282, 2.146, 2.0], [7.775, 9.452, 2.814], [3.916, 9.011, 8.919], [9.82, 10.341, 4.271], [6.032, 8.377, 10.096], [8.453, 3.735, 1.385], [3.109, 9.784, 5.15], [10.206, 1.186, 1.349], [1.478, 4.974, 8.399], [7.158, 7.789, 7.631], [5.912, 5.713, 7.133], [8.702, 7.508, 4.673], [6.497, 8.398, 5.153], [0.048, 5.525, 6.404], [6.395, 10.488, 0.924], [0.04, 8.976, 0.273], [1.374, 5.161, 4.143], [9.026, 9.432, 6.59], [6.378, 5.944, 9.721], [6.599, 3.11, 7.302], [8.593, 4.532, 9.742], [8.347, 1.673, 3.17], [5.816, 5.886, 4.7], [3.533, 4.927, 6.47], [1.648, 0.133, 10.191], [3.697, 9.681, 0.673], [9.645, 7.118, 8.975], [1.984, 9.001, 2.646], [3.599, 6.529, 9.462], [10.264, 2.034, 5.443], [10.482, 0.475, 8.23], [6.861, 0.148, 4.875], [6.07, 2.419, 2.194], [1.919, 2.556, 7.233], [3.128, 3.493, 10.11], [8.146, 6.942, 0.836], [1.698, 7.106, 0.658], [8.277, 1.385, 6.809], [6.84, 3.175, 4.781], [5.054, 4.847, 0.918], [1.455, 8.431, 8.425]], "Ti": [[7.019, 5.004, 0.322], [9.938, 0.442, 6.594], [6.993, 6.656, 5.938], [8.164, 9.245, 4.653], [8.661, 8.57, 8.24], [2.422, 3.675, 3.086], [7.852, 3.003, 8.925], [7.548, 3.531, 2.959]]}}, "structure_relaxed_by_dft": {"cubic_cell_side_angstrom": 10.656, "positions_angstrom": {"Hf": [[9.976, 5.93, 4.497], [2.781, 9.15, 7.193], [2.369, 1.767, 9.121], [6.857, 8.414, 1.237], [4.872, 5.704, 2.795], [2.622, 1.275, 5.783], [4.745, 2.892, 0.606], [6.62, 0.573, 2.829], [2.345, 5.3, 10.22], [10.332, 1.803, 3.37], [8.595, 3.244, 5.849], [4.609, 8.528, 4.472], [10.151, 5.225, 8.411], [5.245, 10.234, 9.851], [6.252, 1.166, 6.514], [1.752, 6.841, 2.807], [10.122, 3.189, 0.518], [10.165, 0.212, 10.235], [0.98, 9.523, 4.338], [10.091, 7.046, 0.502], [5.242, 7.165, 8.508], [5.225, 4.185, 5.817], [3.042, 0.108, 2.131], [1.739, 4.373, 6.257], [2.162, 8.771, 10.234]], "O": [[5.533, 7.694, 2.475], [4.299, 7.966, 6.52], [9.318, 3.543, 7.694], [2.044, 2.917, 4.746], [1.539, 0.733, 3.555], [3.517, 7.008, 3.8], [0.757, 7.581, 4.565], [9.307, 3.942, 3.971], [8.288, 5.34, 5.858], [6.426, 3.242, 10.159], [4.167, 4.093, 3.822], [8.529, 9.621, 9.657], [4.674, 10.382, 3.196], [4.218, 1.303, 10.095], [8.754, 1.827, 9.917], [0.194, 5.158, 10.544], [6.057, 0.112, 8.112], [0.624, 2.43, 9.788], [2.76, 5.193, 1.898], [1.083, 10.389, 6.179], [4.51, 2.037, 5.837], [6.842, 5.153, 2.471], [10.373, 6.513, 2.443], [0.669, 3.258, 2.233], [3.118, 0.436, 7.634], [3.256, 2.176, 1.983], [7.78, 9.439, 2.801], [3.914, 8.996, 8.876], [9.797, 10.328, 4.292], [6.024, 8.35, 10.069], [8.416, 3.712, 1.387], [3.101, 9.783, 5.137], [10.169, 1.187, 1.363], [1.479, 4.983, 8.372], [7.144, 7.787, 7.615], [5.91, 5.701, 7.121], [8.695, 7.495, 4.664], [6.493, 8.349, 5.11], [0.029, 5.503, 6.385], [6.383, 10.469, 0.923], [0.046, 8.95, 0.287], [1.372, 5.159, 4.132], [8.997, 9.409, 6.586], [6.374, 5.929, 9.68], [6.6, 3.088, 7.304], [8.59, 4.513, 9.743], [8.314, 1.664, 3.184], [5.816, 5.843, 4.685], [3.525, 4.938, 6.424], [1.666, 0.137, 10.261], [3.726, 9.592, 0.666], [9.609, 7.093, 8.966], [1.978, 8.99, 2.61], [3.596, 6.537, 9.454], [10.279, 2.027, 5.454], [10.46, 0.444, 8.245], [6.785, 0.112, 4.855], [6.04, 2.417, 2.194], [1.93, 2.563, 7.232], [3.144, 3.492, 10.047], [8.117, 6.9, 0.824], [1.68, 7.08, 0.649], [8.263, 1.352, 6.729], [6.826, 3.146, 4.787], [5.046, 4.864, 0.915], [1.434, 8.41, 8.414]], "Ti": [[7.02, 5.031, 0.334], [9.928, 0.432, 6.592], [6.978, 6.64, 5.915], [8.151, 9.229, 4.641], [8.639, 8.564, 8.246], [2.422, 3.681, 3.083], [7.827, 2.991, 8.923], [7.518, 3.513, 2.96]]}}, "run_times": ["melt and quench on the learned potential PET-MAD-S 1.6, 6 runs (99 to 102 atoms): 7,984 to 8,652 s each on 4 vCPUs (AMD EPYC).", "r²SCAN+rVV10 relaxation in VASP, 6 runs (99 to 102 atoms): 374 to 1,021 s each on 16 vCPUs (AMD EPYC, Intel Xeon).", "r²SCAN response to a field in VASP, 4 runs (99 to 102 atoms): 956 to 2,204 s each on 16 vCPUs (AMD EPYC, Intel Xeon).", "r²SCAN+rVV10 force constants in VASP, 4 runs (99 to 102 atoms): 740 to 1,747 s each on 16 vCPUs (AMD EPYC, Intel Xeon).", "r²SCAN+rVV10 elastic constants in VASP, 6 runs (99 to 102 atoms): 1,173 to 2,458 s each on 16 vCPUs (AMD EPYC, Intel Xeon).", "HSE06 levels in VASP, 4 runs (99 to 102 atoms): 217 to 333 s each on 16 vCPUs (AMD EPYC, Intel Xeon).", "r²SCAN optical spectrum in VASP, 4 runs (99 to 102 atoms): 573 to 1,189 s each on 16 vCPUs (AMD EPYC, Intel Xeon)."]}